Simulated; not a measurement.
{"material": "amorphous SiO₂/largely crystalline HfO₂ with an oxide layer of 50% Ga and 50% Mo", "family": "dipole layers between amorphous silica and largely crystalline hafnia", "design": {"dopant": "Ga", "codopant": "Mo", "share": 50}, "added_cations_1e14_per_cm2": {"Ga": 3.63, "Mo": 3.63}, "method": "Learned potentials made this structure. NEP89 quenched the two films, and PET-MAD relaxed them, and then, with every mass set to 25 u, melted the middle of the stack at 5000 K, held it at 3200 K for 4.5 ps, cooled it to 1400 K in 9 ps and then to 100 K, and relaxed it. r²SCAN at 500 eV (PAW, Γ point, dipole correction) then relaxed it for up to 12 steps, towards 0.12 eV/Å. Atoms tagged 0 stayed where the potentials put them, and those tagged 2 moved as one body. The undoped stacks' and crystalline oxides' values were calculated beforehand in the DFT code, with the same PAW files. A threshold shift is the vacuum step of a blank, which is the same stack with a layer of HfO₂, less this stack's.", "check_against_measurements": "This method missed its check: for six elements, differences between mean shifts were 0.32 V off, where 0.25 was allowed and predicting no change gives 0.44. That supports a large change's direction, and not its size. The other quantities are unchecked. No measured shift was compared for Ga. No measured shift was compared for Mo.", "limits": "There is no silicon channel, gate metal or fixed charge, and the layer was put at the interface by hand. The potentials have no explicit long-range electrostatics. PET-MAD's energies favour large dipoles more than r²SCAN's do, so it probably exaggerates differences between layers. The slab's free faces can set its gap. The melt's height is fixed by an assumed volume for each oxide, which the added thickness mostly repeats.", "note": "This is one small glass. Its step scatters from glass to glass by 0.6 to 1.2 V, depending on the layer, so only the mean of many is a prediction. A state's shares are as the DFT code divides it among the atoms, and another division would give other shares.", "zero_of_the_shifts": "The blank only adds HfO₂ to HfO₂, which should shift nothing, yet its vacuum step lies 0.26 ± 0.05 V from that of the stack with no layer, for an unknown cause. So the zero of these shifts is unsure by about that much, and those from the blank were mostly more negative than the measured ones.", "threshold_shift_of_all_cells_V": {"mean": -0.004, "standard_error": 0.075, "cells": 128, "mean_from_the_stack_with_no_layer": 0.261}, "r2SCAN": {"vacuum_step_hafnia_less_silica_eV": -1.097, "slab_gap_eV": 2.713, "highest_filled_state_shares": {"O": 0.95, "Si": 0.0, "Hf": 0.04, "Ga": 0.0, "Mo": 0.0}, "lowest_empty_state_shares": {"O": 0.4, "Si": 0.02, "Hf": 0.0, "Ga": 0.04, "Mo": 0.55}, "threshold_shift_V": -0.318, "largest_force_left_eV_per_angstrom": 0.118, "dopants": {"Ga": {"effective_coordination_number": 3.61, "oxygen_bond_angstrom": 1.83, "share_of_its_oxygens_on_Si": 0.57, "share_of_its_oxygens_on_Hf": 0.36}, "Mo": {"effective_coordination_number": 4.02, "oxygen_bond_angstrom": 1.801, "share_of_its_oxygens_on_Si": 0.17, "share_of_its_oxygens_on_Hf": 0.56}}, "Si_O_Si_bridges": 42, "oxygens_on_one_Si": 12, "O_O_bonds": 0}, "structure_from_the_learned_potentials": {"cell_angstrom": [10.5, 10.5, 30.0], "elements": "O O O O O Si Si O Si Si Si O Si Si O O O Si O Si Si O O Si Si Si O O O O O Si O O O O O O O O Si O O O Si O O O O O O O O Si O O O Si Si O Si Si Si O Si O Si O O O O O Hf O O O Hf O Hf O O O O O O O Hf O O O Hf Hf O O O O Hf O O O O O O Hf Hf O Hf O Hf O O Hf O O Hf Hf O O Hf O Hf O Hf O Hf O Hf O O Hf O Hf O O Hf O O O O O O O Hf Hf O O O Ga O O Mo O O O Mo O O Ga Mo O O O O O O O Mo O Ga Ga", "tags": "10101100000011110010110100110001001100111010000101011100101101001011011021122222121211221221222121211111111222211122211221121112221212122121121111111111111111111111111111", "positions_angstrom": [[6.627, 7.023, 13.031], [6.463, 9.793, 5.423], [6.321, 8.8, 14.975], [7.145, 3.904, 5.804], [4.404, 7.229, 14.366], [9.178, 0.946, 9.147], [5.062, 9.721, 6.261], [4.737, 3.018, 6.347], [2.286, 0.317, 6.341], [1.471, 7.931, 7.61], [6.609, 5.971, 8.696], [3.157, 4.156, 8.077], [1.997, 4.875, 12.196], [9.515, 4.019, 12.066], [1.392, 8.2, 9.229], [6.85, 1.195, 15.348], [5.326, 6.929, 8.322], [5.747, 4.28, 6.539], [1.407, 9.306, 14.136], [3.699, 2.698, 7.537], [8.925, 0.95, 12.046], [4.464, 0.682, 10.989], [3.79, 0.089, 5.705], [3.261, 2.808, 14.028], [8.681, 3.822, 6.372], [6.807, 9.943, 8.691], [9.211, 0.145, 10.612], [3.672, 8.692, 10.609], [4.597, 8.189, 6.152], [6.177, 4.528, 8.09], [0.676, 4.201, 8.716], [3.491, 1.367, 9.863], [8.748, 3.639, 7.992], [8.982, 10.395, 5.484], [0.424, 4.647, 12.525], [6.737, 5.95, 10.281], [1.889, 9.407, 7.053], [8.011, 6.479, 7.976], [9.889, 2.245, 9.74], [7.575, 0.879, 8.877], [2.161, 4.053, 9.382], [4.516, 2.015, 8.756], [9.753, 10.482, 13.082], [9.978, 0.842, 7.7], [9.97, 1.032, 6.084], [5.452, 10.163, 7.8], [8.366, 7.775, 5.661], [2.46, 2.615, 10.121], [2.732, 6.909, 7.358], [10.306, 7.817, 12.955], [0.962, 0.732, 5.477], [3.552, 4.226, 14.979], [2.472, 0.154, 9.463], [2.184, 9.232, 10.197], [9.45, 2.54, 5.725], [2.49, 1.681, 7.214], [5.227, 9.218, 12.619], [7.912, 9.303, 6.002], [4.944, 9.611, 11.069], [6.275, 9.359, 10.12], [9.066, 6.73, 6.716], [5.662, 8.081, 13.677], [4.341, 6.862, 7.012], [4.889, 5.607, 6.107], [0.37, 9.348, 12.828], [9.337, 5.275, 6.034], [9.745, 3.735, 9.218], [1.273, 9.532, 11.505], [0.046, 7.358, 7.046], [2.273, 5.127, 10.603], [9.262, 4.547, 10.52], [7.828, 9.237, 7.636], [9.686, 9.392, 23.037], [9.544, 5.829, 20.958], [2.842, 3.583, 12.658], [0.298, 0.643, 22.757], [7.017, 7.642, 24.128], [5.866, 2.392, 24.567], [4.426, 2.391, 23.047], [3.058, 9.384, 24.509], [4.513, 7.658, 19.062], [0.613, 5.893, 24.573], [9.568, 3.709, 18.659], [5.866, 5.896, 24.567], [6.311, 10.143, 17.389], [0.074, 1.53, 16.89], [7.018, 4.143, 24.133], [3.056, 5.887, 24.521], [4.116, 0.574, 18.797], [0.299, 4.141, 22.76], [9.683, 2.393, 23.04], [8.621, 7.595, 20.339], [3.02, 0.641, 22.562], [5.546, 4.141, 22.751], [3.057, 2.383, 24.526], [6.501, 4.883, 17.236], [9.684, 5.893, 23.036], [9.063, 2.346, 20.907], [0.614, 2.39, 24.577], [1.167, 9.475, 17.072], [1.255, 0.977, 19.169], [8.503, 3.092, 15.994], [8.762, 9.615, 16.293], [1.829, 0.167, 15.666], [8.545, 1.088, 16.861], [1.649, 3.633, 17.457], [5.335, 2.4, 19.003], [5.547, 7.639, 22.742], [4.429, 5.889, 23.046], [3.023, 7.629, 22.561], [8.305, 2.396, 24.505], [5.558, 5.806, 18.984], [7.277, 6.139, 19.906], [6.674, 7.651, 17.802], [1.766, 7.638, 24.146], [1.764, 4.138, 24.153], [8.274, 4.142, 22.548], [9.599, 9.463, 20.928], [3.042, 7.592, 20.454], [8.273, 0.647, 22.548], [7.014, 0.643, 24.13], [7.158, 9.054, 20.242], [2.885, 0.55, 20.354], [8.305, 9.393, 24.498], [2.912, 4.347, 20.428], [4.184, 4.213, 18.882], [8.195, 0.505, 20.486], [3.021, 4.13, 22.569], [0.615, 9.39, 24.574], [4.43, 9.389, 23.039], [6.331, 0.901, 19.993], [1.766, 0.639, 24.148], [6.332, 3.671, 14.555], [0.302, 7.643, 22.752], [8.402, 4.222, 20.356], [5.866, 9.392, 24.56], [8.306, 5.896, 24.5], [3.969, 2.351, 20.792], [8.276, 7.64, 22.545], [4.227, 9.483, 20.913], [4.407, 5.874, 20.915], [5.544, 0.643, 22.745], [0.261, 9.566, 18.778], [5.569, 9.482, 19.152], [7.355, 1.133, 12.394], [4.193, 6.105, 16.875], [3.694, 10.376, 15.87], [1.165, 7.247, 13.986], [8.284, 6.973, 15.698], [9.584, 2.424, 12.264], [3.478, 5.991, 15.348], [5.05, 2.469, 16.853], [9.088, 0.363, 18.692], [6.504, 3.822, 19.877], [0.582, 2.743, 18.404], [9.632, 7.937, 18.712], [8.265, 4.678, 12.826], [7.299, 5.851, 11.93], [6.776, 3.414, 16.289], [1.825, 9.158, 20.045], [1.311, 3.222, 20.066], [2.093, 1.962, 14.708], [4.552, 1.896, 13.759], [7.198, 2.221, 17.877], [1.816, 6.645, 15.614], [1.948, 6.044, 20.05], [7.504, 8.307, 16.356], [2.389, 6.162, 13.109], [6.366, 1.923, 13.691], [5.251, 0.66, 16.265]]}, "structure_after_r2SCAN": {"cell_angstrom": [10.5, 10.5, 30.0], "elements": "O O O O O Si Si O Si Si Si O Si Si O O O Si O Si Si O O Si Si Si O O O O O Si O O O O O O O O Si O O O Si O O O O O O O O Si O O O Si Si O Si Si Si O Si O Si O O O O O Hf O O O Hf O Hf O O O O O O O Hf O O O Hf Hf O O O O Hf O O O O O O Hf Hf O Hf O Hf O O Hf O O Hf Hf O O Hf O Hf O Hf O Hf O Hf O O Hf O Hf O O Hf O O O O O O O Hf Hf O O O Ga O O Mo O O O Mo O O Ga Mo O O O O O O O Mo O Ga Ga", "tags": "10101100000011110010110100110001001100111010000101011100101101001011011021122222121211221221222121211111111222211122211221121112221212122121121111111111111111111111111111", "positions_angstrom": [[7.355, 7.44, 12.63], [6.463, 9.793, 5.423], [6.662, 8.647, 14.906], [7.145, 3.904, 5.804], [5.105, 6.832, 13.919], [9.22, 0.919, 9.162], [5.062, 9.721, 6.261], [4.737, 3.018, 6.347], [2.286, 0.317, 6.341], [1.471, 7.931, 7.61], [6.609, 5.971, 8.696], [3.157, 4.156, 8.077], [2.183, 4.831, 12.177], [9.683, 3.973, 12.108], [1.429, 8.177, 9.224], [7.354, 1.016, 15.28], [5.326, 6.929, 8.322], [5.747, 4.28, 6.539], [1.825, 9.321, 14.101], [3.699, 2.698, 7.537], [9.166, 0.85, 12.033], [4.494, 0.641, 10.971], [3.79, 0.089, 5.705], [3.625, 2.751, 13.863], [8.681, 3.822, 6.372], [6.807, 9.943, 8.691], [9.423, 0.081, 10.572], [3.756, 8.646, 10.589], [4.597, 8.189, 6.152], [6.177, 4.528, 8.09], [0.676, 4.201, 8.716], [3.509, 1.339, 9.863], [8.748, 3.639, 7.992], [8.982, 10.395, 5.484], [0.623, 4.555, 12.52], [6.791, 5.878, 10.273], [1.889, 9.407, 7.053], [8.011, 6.479, 7.976], [9.846, 2.26, 9.75], [7.609, 0.848, 8.936], [2.166, 4.033, 9.376], [4.516, 2.015, 8.756], [10.011, 10.417, 13.086], [9.978, 0.842, 7.7], [9.97, 1.032, 6.084], [5.452, 10.163, 7.8], [8.366, 7.775, 5.661], [2.443, 2.574, 10.088], [2.732, 6.909, 7.358], [10.654, 7.748, 13.189], [0.962, 0.732, 5.477], [3.985, 4.106, 14.848], [2.518, 0.109, 9.448], [2.265, 9.18, 10.185], [9.45, 2.54, 5.725], [2.49, 1.681, 7.214], [5.371, 9.176, 12.604], [7.912, 9.303, 6.002], [5.009, 9.58, 11.072], [6.314, 9.324, 10.101], [9.066, 6.73, 6.716], [6.158, 8.054, 13.475], [4.341, 6.862, 7.012], [4.889, 5.607, 6.107], [0.64, 9.281, 12.916], [9.337, 5.275, 6.034], [9.744, 3.745, 9.222], [1.399, 9.434, 11.511], [0.046, 7.358, 7.046], [2.35, 5.11, 10.572], [9.354, 4.56, 10.564], [7.828, 9.237, 7.636], [10.662, 9.091, 22.997], [10.498, 5.514, 20.922], [3.083, 3.548, 12.552], [1.275, 0.341, 22.718], [7.994, 7.34, 24.088], [6.842, 2.091, 24.527], [5.403, 2.089, 23.008], [4.034, 9.082, 24.47], [5.441, 7.336, 19.014], [1.59, 5.591, 24.533], [10.48, 3.429, 18.596], [6.843, 5.594, 24.527], [7.038, 9.869, 17.291], [0.853, 1.271, 16.812], [7.994, 3.841, 24.093], [4.033, 5.586, 24.481], [5.027, 0.278, 18.763], [1.276, 3.839, 22.721], [10.659, 2.091, 23.0], [9.586, 7.281, 20.303], [3.997, 0.339, 22.522], [6.523, 3.839, 22.711], [4.034, 2.081, 24.486], [7.369, 4.603, 17.232], [10.661, 5.591, 22.996], [10.04, 2.035, 20.84], [1.59, 2.088, 24.537], [1.877, 9.228, 16.959], [2.151, 0.689, 19.121], [9.203, 2.727, 15.825], [9.374, 9.366, 16.054], [2.374, 0.13, 15.646], [9.32, 0.802, 16.78], [2.571, 3.229, 17.39], [6.257, 2.122, 19.028], [6.524, 7.337, 22.702], [5.405, 5.587, 23.007], [4.0, 7.327, 22.522], [9.281, 2.095, 24.465], [6.516, 5.509, 18.959], [8.259, 5.833, 19.817], [7.551, 7.434, 17.712], [2.742, 7.336, 24.106], [2.741, 3.836, 24.113], [9.25, 3.841, 22.508], [10.559, 9.178, 20.873], [3.986, 7.294, 20.417], [9.25, 0.345, 22.508], [7.991, 0.342, 24.091], [8.12, 8.738, 20.175], [3.812, 0.236, 20.308], [9.281, 9.092, 24.458], [3.863, 4.07, 20.411], [5.111, 3.97, 18.861], [9.144, 0.198, 20.434], [3.998, 3.829, 22.529], [1.591, 9.089, 24.534], [5.407, 9.087, 22.999], [7.27, 0.579, 19.954], [2.743, 0.337, 24.109], [6.885, 3.483, 14.596], [1.278, 7.342, 22.712], [9.358, 3.922, 20.316], [6.843, 9.091, 24.52], [9.282, 5.595, 24.46], [4.902, 2.054, 20.754], [9.252, 7.339, 22.505], [5.178, 9.182, 20.864], [5.363, 5.587, 20.891], [6.521, 0.341, 22.706], [1.159, 9.254, 18.733], [6.506, 9.168, 19.128], [7.591, 0.95, 12.345], [5.019, 5.98, 16.57], [4.256, 10.429, 15.838], [1.654, 7.278, 14.084], [8.662, 6.804, 15.343], [9.73, 2.373, 12.284], [4.123, 5.875, 15.148], [5.83, 2.269, 16.944], [9.945, 0.026, 18.585], [7.444, 3.526, 19.884], [1.49, 2.441, 18.402], [10.642, 7.577, 18.714], [8.451, 4.706, 12.841], [7.676, 5.913, 11.792], [7.504, 3.131, 16.235], [2.793, 8.866, 19.95], [2.245, 2.958, 20.016], [2.508, 1.851, 14.547], [4.949, 1.945, 13.509], [8.038, 1.913, 17.82], [2.574, 6.704, 15.578], [2.88, 5.749, 20.077], [8.034, 8.139, 16.142], [2.65, 6.093, 13.078], [6.719, 1.776, 13.69], [5.876, 0.45, 16.346]]}, "run_times": ["melt and quench of 2 cells with the learned potential PET-MAD, 64 runs (170 atoms): 2,516 to 6,238 s each on 4 vCPUs (AMD EPYC, Intel Xeon).", "r²SCAN relaxation, 128 runs (170 atoms): 104 to 777 s each on 16 vCPUs (AMD EPYC, Intel Xeon).", "HSE06 single point, 4 runs (170 atoms): 717 to 987 s each on 16 vCPUs (AMD EPYC, Intel Xeon)."]}